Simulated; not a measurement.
{"formula": "BaCo4Sn6", "space_group": "I-42m", "property": "magnetic ordering temperature, exchange couplings and magnons", "method": {"name": "r²SCAN linear response, with a classical Monte Carlo", "program": "The DFT code and UppASD 6.0.2"}, "notes": ["The spins are turned slightly, with all the electrons free to relax, and the energy is mapped on E = −Σ J e·e over pairs of unit vectors, so a positive J favours parallel spins.", "The Curie–Weiss temperature is much rougher than an ordering temperature, and can have the wrong sign where couplings compete.", "A coupling's neighbours are the number of such pairs that an atom of its first site has, on average.", "The values leave out spin–orbit coupling.", "The remaining notes are on the crystal's structure and ground state.", "r²SCAN puts the magnetic metals Cr, Fe and Co too low in energy beside many of their compounds, so one that has been made can seem unstable, most of all where that element is among its competing phases. r²SCAN puts grey tin, the reference for Sn, about 0.1 eV per atom too far below white tin, the metal (against the real difference in Mehl et al., arXiv:2010.07168). So a metal's formation energy can be about 0.1 eV too high for each Sn atom, as our fit to measured intermetallics also finds, with a wide scatter. That changes its energy above the hull only where elemental Sn is a competing phase.", "r²SCAN can give a metal moments that are too large, or that the real one lacks, and can choose the wrong order."], "caution": "Some of these results are doubtful; see the notes after them.", "values": {"curie_temperature_K": 96, "mean_field_temperature_K": 108, "curie_weiss_temperature_K": 108, "model_keeps_the_order": true, "magnon_bandwidth_meV": 183, "spin_wave_stiffness_meV_Å2": 785, "exchange_stiffness_pJ_per_m": 2.9, "mean_spins_with_what_they_induce_μB": {"Co": 0.5}, "chief_couplings": [{"pair": "Co–Co", "distance_Å": 2.66, "neighbours": 2, "J_meV": 3.9}, {"pair": "Co–Co", "distance_Å": 3.01, "neighbours": 1, "J_meV": -2.83}, {"pair": "Co–Co", "distance_Å": 4.79, "neighbours": 4, "J_meV": -0.47}, {"pair": "Co–Co", "distance_Å": 5.18, "neighbours": 2, "J_meV": 1.93}, {"pair": "Co–Co", "distance_Å": 6.73, "neighbours": 6, "J_meV": 1.09}, {"pair": "Co–Co", "distance_Å": 6.73, "neighbours": 2, "J_meV": 0.02}, {"pair": "Co–Co", "distance_Å": 6.85, "neighbours": 4, "J_meV": 0.98}, {"pair": "Co–Co", "distance_Å": 7.34, "neighbours": 4, "J_meV": 0.63}]}, "structure": {"cell": {"a": 6.846, "c": 9.353}, "sites": [["Ba", "2a", 0, 0, 0], ["Co", "8i", 0.1554, 0.1554, 0.4149], ["Sn", "4c", 0, 0.5, 0], ["Sn", "8i", 0.1885, 0.1885, 0.6986]], "relaxed_in": "r²SCAN", "starting_structure": "a calculated one from the Open Quantum Materials Database"}, "ground_state": {"method": "r²SCAN", "program": "dft", "energy_above_hull_meV_per_atom": 142, "magnetic_order": "ferromagnetic"}, "notes_on_the_results": {"notes": ["In this calculation it is a metal.", "All of one atom's couplings add up to: Co +28.0 meV. The model fades them out between 12 and 24 Å, and each sum is of the faded ones, though the chief couplings are given whole. Couplings that aren't listed change these sums markedly.", "In the model this order is stable against every small turn, so no spiral, canting or other order lies lower.", "Moments this small change their size as they turn, which the model leaves out, so the temperatures may be wrong by a factor of two or more.", "The magnons are from linear spin-wave theory without anisotropy. Their stiffness is the geometric mean of three principal values that run from 650 to 870 meV Å². The higher magnons would be broadened by the electrons' spin flips. The model holds these small moments at a fixed size, so its magnons may be far off.", "The response is on a k-mesh of 432 points, with a smearing of 0.1 eV.", "A metal's distant couplings converge slowly. In our test on 142 metals of up to 16 atoms, by the force theorem, a k-mesh 1.5 times as fine, with the couplings faded out by 36 Å, changed the mean-field temperature by a median 1%. It changed those stiffnesses and magnon speeds that we would give as values by a median 3%, and one in ten by over 14%, and it reversed the order's stability against small turns in 9 of the metals."]}, "run_times": {"this_property": ["r²SCAN single point (11 atoms, 75 k-points, spin-polarised, light settings): 27 s on 4 vCPUs (Intel Xeon).", "r²SCAN single point with exchange couplings (11 atoms, 432 k-points, spin-polarised): 7.3 min on 16 vCPUs (Intel Xeon).", "UppASD, classical Heisenberg Monte Carlo temperature scan with the model's ground state and spin waves (4 spins and 2,106 couplings per cell, supercells of some thousands of spins): 5.8 min on 2 vCPUs (AMD EPYC).", "Together these used 2.2 vCPU-hours."]}}